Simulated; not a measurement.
{"material": "amorphous C₅₁H₄₉ at 2.213 g/cm³", "family": "covalent amorphous films", "design": {"base": "C", "second": "H", "second_percent": 49, "third": null, "third_percent": 0, "fourth": null, "fourth_percent": 0, "packing": 98}, "nominal_atomic_percent": {"C": 51.0, "H": 49.0}, "method": "Learned potentials (NEPs) cooled 6 melts of about 151 atoms (starting temperature 4000 K) at 8.8 K/ps, at the design's density. Of several coolings of each, the amorphous one of lowest energy was annealed by the learned potential PET-MAD. The amorphous ones were 6 from NEP89. r²SCAN+rVV10 then relaxed each glass's atoms at 0 K. Springs hindered gas molecules from forming while it was hot, and where there is Si they also hinder any O from bonding to C or H. The density is an input. So fast a quench leaves far more dangling bonds than a real film has, and the composition may really crystallise or unmix. VASP then calculated the cells in r²SCAN+rVV10 at one k-point, without spin. A cell counts as relaxed if no force is over 0.15 eV/Å. A learned potential proposes how the ions follow a strain or a field, and directions in which it slides are pinned. That can leave one cell's modulus a fifth too high. The moduli are Voigt's averages, an upper bound. Neighbours are counted within 0.4 Å of the sum of their covalent radii but not across four-membered rings, and their means are over the atoms other than hydrogen. The mean bond length averages each kind of bond's median, and leaves out bonds to hydrogen. The formation energy is from the elements' crystals and molecules, whose runs had their own cutoff and k-meshes, with no correction. The electrons' responses are plain r²SCAN's. The spectrum is of independent electrons on a finer mesh, with the empty bands raised by HSE06's shift. The index is at 633 nm, from ε∞ in a finite field, with that spectrum's dispersion. A defect's absorption can pull a cell's index below √ε∞.", "check_against_measurements": {"summary": "Against measurements on deposited films, at their measured densities, this method's mean error, and its root-mean-square error in a change, were: Young's modulus 15% high and 31% (9 cases, and 4 with no value); index 31% high and 76% (10 cases, and 7 with no value); dielectric constant κ 4% low and 23% (13 cases, and 1 with no value). Over amorphous materials of all sorts, they were 1% high and 2% for 50 bond lengths, and 1% high and 13% for 53 coordination numbers. The index did no better than predicting no change. No formation energy or thermal conductivity was compared.", "properties": {"Young's modulus": {"bar": "missed, with an error in a change of 31%, against a bar of 22% and 143% for predicting no change", "least_change_taken_as_resolved": "37%"}, "dielectric constant κ": {"bar": "missed, with an error in a change of 23%, against a bar of 15% and 40% for predicting no change", "least_change_taken_as_resolved": "27%"}, "mean bond length": {"bar": "missed, with an error in a change of 2.7% among films, against a bar of 2% and 22% for predicting no change", "least_change_taken_as_resolved": "4%"}, "mean coordination number": {"bar": "missed, with an error in a change of 13% (15% among films), against a bar of 10% and 69% for predicting no change", "least_change_taken_as_resolved": "17%"}}, "failed": {"refractive index": "an error in a change of 76%, against a bar of 3.5% and 18% for predicting no change"}}, "density_g_per_cm3": {"mean": 2.213, "standard_error": 0.0, "cells": 6}, "youngs_modulus_gpa": {"mean": 250.488, "standard_error": 5.39, "cells": 6}, "mean_coordination": {"mean": 3.738, "standard_error": 0.014, "cells": 6}, "mean_bond_length_angstrom": {"mean": 1.495, "standard_error": 0.003, "cells": 6}, "formation_energy_ev_per_atom": {"mean": 0.177, "standard_error": 0.008, "cells": 6}, "pressure_gpa": {"mean": 27.248, "standard_error": 0.774, "cells": 6}, "reuss_lower_bound_on_youngs_modulus_gpa": 235.971, "neighbours": {"C": {"C": {"number": 2.775, "median_distance_angstrom": 1.495}, "H": {"number": 0.963, "median_distance_angstrom": 1.079}}, "H": {"C": {"number": 1.002, "median_distance_angstrom": 1.079}}}, "notes_on_the_results": {"remarks": ["Cell 1 gave no response to a field. Its ε∞ was very uneven or far too large, as a level in the gap can make it, and is left out.", "Cell 2 gave no response to a field. The electrons didn't reach self-consistency.", "Cell 3 gave no response to a field. Its gap in r²SCAN is under 0.25 eV, which is too narrow for a finite field.", "HSE06's highest filled and lowest empty levels at Γ, which may be a defect's, lie 0.72, 0.50, 0.52, 1.79 eV apart in the cells. It puts the six levels on each side of the gap 0.80 eV further apart, on average, than r²SCAN does."]}, "run_times": ["melt and quenches on learned NEPs in LAMMPS, and an anneal on PET-MAD-S 1.6, 6 runs (151 atoms): 6,453 to 6,881 s each on 4 vCPUs (Intel Xeon).", "r²SCAN+rVV10 relaxation in VASP, 6 runs (151 atoms): 277 to 3,397 s each on 16 vCPUs (AMD EPYC, Intel Xeon).", "r²SCAN response to a field in VASP, 2 runs (151 atoms): 369 to 1,120 s each on 16 vCPUs (Intel Xeon).", "r²SCAN+rVV10 force constants in VASP, 2 runs (151 atoms): 609 to 807 s each on 16 vCPUs (AMD EPYC).", "r²SCAN+rVV10 elastic constants in VASP, 6 runs (151 atoms): 631 to 2,157 s each on 16 vCPUs (AMD EPYC, Intel Xeon).", "HSE06 levels in VASP, 4 runs (151 atoms): 57 to 772 s each on 16 vCPUs (AMD EPYC, Intel Xeon).", "r²SCAN optical spectrum in VASP, 4 runs (151 atoms): 418 to 931 s each on 16 vCPUs (AMD EPYC, Intel Xeon).", "r²SCAN response to a field in VASP, with no result, 2 runs: 83 to 3,307 s each on 16 vCPUs (AMD EPYC)."]}